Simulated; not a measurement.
{"formula": "C20H18OS", "space_group": "P2_1", "property": "spin–orbit splittings at the band edges", "method": {"name": "r²SCAN with spin–orbit coupling", "program": "dft", "known_error": "In our tests on 11 semiconductors with no atom heavier than tellurium, r²SCAN's split-off energies were typically 5% under the measured ones (in Carrier and Wei, arXiv:cond-mat/0403409), while its gaps are usually too narrow, and its spin splittings have had only one test against measurement (Sakano et al., arXiv:1205.3005)."}, "notes": ["The bands, and so the gap, were made self-consistent with spin–orbit coupling, with no atom moved.", "Coordinates of k are in the reciprocal axes of the conventional cell.", "The remaining notes are on the crystal's structure and ground state.", "In a crystal of molecules, the gap in r²SCAN+rVV10 was typically 35 to 45% narrower than by G₀W₀ in our tests."], "values": {"r²SCAN_gap_without_the_coupling_eV": 2.82, "r²SCAN_gap_with_the_coupling_eV": 2.82, "valence_top_at": "zone-boundary point k = (0, 0, 0.5)", "conduction_bottom_at": "zone-boundary point k = (0.5, 0, −0.5)", "valence_spin_splitting_meV": 0, "valence_spin_splitting_coefficient_α_eV_Å": "under 0.05", "conduction_spin_splitting_meV": 0, "conduction_spin_splitting_coefficient_α_eV_Å": "under 0.05"}, "structure": {"cell": {"a": 9.086, "b": 9.273, "c": 9.687, "beta": 116.32}, "sites": [["C", "2a", 0.0305, 0, 0.0957], ["C", "2a", 0.0368, 0.6233, 0.7119], ["C", "2a", 0.0616, 0.5981, 0.8684], ["C", "2a", 0.0674, 0.6962, 0.498], ["C", "2a", 0.1119, 0.1533, 0.5635], ["C", "2a", 0.132, 0.1077, 0.4195], ["C", "2a", 0.1498, 0.6703, 0.665], ["C", "2a", 0.1639, 0.6332, 0.1328], ["C", "2a", 0.1744, 0.6738, 1.0023], ["C", "2a", 0.2116, 0.3556, 0.4776], ["C", "2a", 0.2297, 0.283, 0.6269], ["C", "2a", 0.2567, 0.2194, 0.4143], ["C", "2a", 0.3263, 0.6918, 0.759], ["C", "2a", 0.3368, 0.2366, 0.0585], ["C", "2a", 0.4071, 0.2267, 0.6926], ["C", "2a", 0.4028, 0.8172, 0.743], ["C", "2a", 0.4111, 0.11, 0.0441], ["C", "2a", 0.4221, 0.5882, 0.8665], ["C", "2a", 0.4255, 0.1821, 0.546], ["C", "2a", 0.4308, 0.34, 0.1652], ["H", "2a", 0.0876, 0.3948, 0.4054], ["H", "2a", 0.1214, 0.9261, 0.173], ["H", "2a", 0.1394, 0.0694, 0.651], ["H", "2a", 0.1766, -0.0026, 0.4239], ["H", "2a", 0.2018, 0.3486, 0.7057], ["H", "2a", 0.2293, 0.6738, 0.2487], ["H", "2a", 0.2064, 0.2541, 0.9881], ["H", "2a", 0.258, 0.7558, 1.0001], ["H", "2a", 0.2554, 0.2282, 0.3017], ["H", "2a", 0.2985, 0.4441, 0.4984], ["H", "2a", 0.3306, 0.8973, 0.6588], ["H", "2a", 0.3392, 0.0282, 0.9617], ["H", "2a", 0.3741, 0.4388, 0.1774], ["H", "2a", 0.3653, 0.4904, 0.8811], ["H", "2a", 0.4296, 0.1382, 0.7737], ["H", "2a", 0.4553, 0.0678, 0.5454], ["H", "2a", 0.4925, 0.3135, 0.7545], ["H", "2a", 0.4782, 0.7439, 0.4659], ["O", "2a", 0.1299, 0.7459, 0.4193], ["S", "2a", 0.0211, 0.4991, 0.096]], "relaxed_in": "r²SCAN+rVV10", "starting_structure": "a measured one from the Crystallography Open Database"}, "ground_state": {"method": "r²SCAN+rVV10", "program": "dft", "energy_above_hull_meV_per_atom": 160, "magnetic_order": "none"}, "notes_on_the_results": {"notes": ["Without the coupling, neither edge is a threefold level that lies clear of the other bands, so no split-off energy is given.", "Spins at the valence edge: the band's two branches lie within 1 meV of each other. Near the zone-boundary point k = (0, 0, 0.5) they have no splitting that is linear in k, or one with a coefficient under 0.05 eV Å. The fit gives about 0.006, which is too small to be resolved here.", "Spins at the conduction edge: the band's two branches lie within 1 meV of each other. Near the zone-boundary point k = (0.5, 0, −0.5) they have no splitting that is linear in k, or one with a coefficient under 0.05 eV Å."]}, "run_times": {"this_property": ["r²SCAN single point, 2 runs (80 atoms): 12 s (16 k-points) and 21 s (56 k-points) on 16 vCPUs (AMD EPYC).", "r²SCAN single point with band energies, 3 runs (80 atoms, 16 k-points): from 16 s (bands at 15 k-points) to 27 s (bands at 36 k-points) on 16 vCPUs (AMD EPYC), summing to 70 s.", "r²SCAN+SOC single point with band energies (80 atoms, 16 k-points, with a search for the band edges over many further k-points): 2.5 min on 16 vCPUs (AMD EPYC).", "Together these used 67 vCPU-minutes."]}}